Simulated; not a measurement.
{"formula": "C12H14I2N2", "space_group": "P2_1/c", "property": "relaxed structure and formation energy", "method": {"name": "r²SCAN+rVV10", "program": "dft", "known_error": "On molecular and organic crystals with hydrogen in our tests, none with a Hubbard U, it put 14 formation energies 0.1 eV per atom below their measured enthalpies, and made volumes 5% too small, on average. Its competing phases and elements may have used any of our builds. Put on one zero, their energies agreed within 0.13 meV per atom in nine of ten, but about one magnetic run in fifty ended in another state."}, "notes": ["The values with spin–orbit coupling rest on a further run, with no atom moved. All the others leave it out.", "The hull is built from a list of measured and predicted phases of these elements, in the same method. Most of those were relaxed by a learned potential and then loosely by DFT, which in a few left the potential's cell as it was.", "The formation energy leaves out zero-point energy, which matters with so much hydrogen.", "The cohesive energy is relative to free atoms, and not to free molecules.", "An organic compound can lie far above the hull and still keep, since its bonds change only over high barriers.", "The groups are judged by their atoms' distances, and leave out bonds to metals.", "A label such as C1 counts that element's sites, in the structure's order.", "The formation energy is relative to graphite, H₂ molecules, N₂ molecules and solid I₂.", "Our list of phases has no other structure of this formula, so none was compared.", "With spin–orbit coupling a gap in r²SCAN+rVV10 is usually too narrow, so it needn't be nearer the real one than the gap without."], "caution": "Some of these results are doubtful; see the notes after them.", "structure": {"cell": {"a": 6.159, "b": 7.868, "c": 14.256, "beta": 96.15}, "sites": [["C", "4e", 0.0899, 0.2069, 0.0288], ["C", "4e", 0.1355, 0.1703, 0.8692], ["C", "4e", 0.1724, 0.6635, 0.0908], ["C", "4e", 0.2777, 0.1169, 0.0555], ["C", "4e", 0.321, 0.0749, 0.8922], ["C", "4e", 0.399, 0.0481, 0.9868], ["H", "4e", -0.012, 0.2394, 0.579], ["H", "4e", 0.0685, 0.1954, 0.7973], ["H", "4e", 0.1185, 0.547, 0.1229], ["H", "4e", 0.2549, 0.6348, 0.0289], ["H", "4e", 0.2792, 0.732, 0.144], ["H", "4e", 0.3246, 0.1009, 0.1304], ["H", "4e", 0.4039, 0.0267, 0.8344], ["N", "4e", 0.0218, 0.2327, 0.937], ["I", "4e", 0.3317, 0.5772, 0.8229]], "relaxed_in": "r²SCAN+rVV10", "before_relaxation": {"source": "a measured one from the Crystallography Open Database", "space_group": "P2_1/c", "cell": {"a": 6.106, "b": 8.162, "c": 14.211, "beta": 95.98}, "sites": [["C", "4e", 0.0916, 0.2077, 0.0282], ["C", "4e", 0.1371, 0.1688, 0.8688], ["C", "4e", 0.1701, 0.6632, 0.0919], ["C", "4e", 0.2786, 0.1174, 0.0551], ["C", "4e", 0.3225, 0.0749, 0.8919], ["C", "4e", 0.3988, 0.0484, 0.9863], ["H", "4e", 0.0088, 0.2477, 0.5752], ["H", "4e", 0.0878, 0.1883, 0.8041], ["H", "4e", 0.1221, 0.5566, 0.1141], ["H", "4e", 0.2537, 0.6472, 0.0374], ["H", "4e", 0.2636, 0.7173, 0.143], ["H", "4e", 0.326, 0.1021, 0.1203], ["H", "4e", 0.3983, 0.0281, 0.8434], ["N", "4e", 0.0256, 0.233, 0.9363], ["I", "4e", 0.3304, 0.5774, 0.8239]]}}, "values": {"formation_energy_eV_per_atom": -0.072, "energy_above_hull_meV_per_atom": 192, "cohesive_energy_eV_per_atom": 4.66, "band_gap_eV": 1.36, "gap_is_direct": false, "least_direct_gap_eV": 1.39, "density_g_per_cm3": 2.13, "volume_Å3_per_atom": 11.45, "magnetic_order": "none", "formation_energy_with_spin_orbit_eV_per_atom": -0.071, "band_gap_with_spin_orbit_eV": 1.18, "least_direct_gap_with_spin_orbit_eV": 1.21, "covalent_groups_of_non_metals_per_formula_unit": {"C12H14N2": 1}, "dimensions_of_bonding": 0, "is_polar": false, "nearest_neighbours_Å": {"C–H": 1.08, "C–N": 1.35, "C–C": 1.37, "H–I": 2.84}, "neighbours": {"C1 and C2": "1 H at 1.08 to 1.09 Å, 1 N at 1.35 Å and 1 C at 1.37 to 1.38 Å (N–C–C 121°)", "C3": "3 H at 1.09 Å and 1 N at 1.47 Å", "C4 and C5": "1 H at 1.08 Å and 2 C at 1.37 to 1.40 Å (C–C–C 120°)", "C6": "3 C (2 at 1.40 and 1 at 1.47 Å)", "H1, H2, H3, H4, H5, H6 and H7": "1 C at 1.08 to 1.09 Å", "N": "3 C (2 at 1.35 and 1 at 1.47 Å)", "I": "1 H at 2.84 Å"}, "lowest_mixture_of_other_formulas": [{"formula": "NH4I", "space_group": "P4/nmm", "share_of_atoms": 0.4, "formation_energy_eV_per_atom": -0.499, "structure_is_from": "the Materials Project"}, {"formula": "C", "share_of_atoms": 0.35}, {"formula": "CH4", "space_group": "I-43m", "share_of_atoms": 0.25, "formation_energy_eV_per_atom": -0.258, "structure_is_from": "the Materials Project"}], "energy_above_that_mixture_meV_per_atom": 192}, "measured": ["Measured at 150 K: a = 6.106 Å, b = 8.162 Å, c = 14.211 Å and β = 95.98° (Crystal Growth & Design, 2023; COD 4519454). The relaxed volume is 2.5% smaller. In the measured cell, the relaxed fractional coordinates put every atom but H within 0.03 Å of its measured place, and every H within 0.16 Å. A measured place of H is often rough, above all where it was found with X-rays, which hardly see H and put it too near the atom that it is bonded to."], "notes_on_the_results": {"notes": ["DFT reaches this structure both by itself and after a learned potential has taken the relaxation's first steps. No distortion of lower symmetry was looked for, except any that an order of spins or orbitals brings, so the crystal may be unstable against one.", "The strongest bonds, judged by their lengths, form separate C₁₂H₁₄N₂ groups and single I atoms, and the shortest contact between those is H–H at 2.45 Å. That joins two of one kind of part, and not parts of different kinds. Between atoms other than H it is C–N at 3.32 Å.", "No moments survive from a start with parallel spins.", "The band gap is indirect, from Γ to a point near k = (0.42, 0.33, −0.42). The least direct gap lies at the zone-boundary point k = (0.5, 0, 0). Here k is in the reciprocal axes of the conventional cell.", "In our tests on crystals of molecules, so narrow a gap in r²SCAN+rVV10 was typically 25 to 40% narrower than HSE06's, which may itself be too narrow."]}, "run_times": {"relaxation_and_ground_state": ["The learned potential PET-MAD, first guess at the structure, which DFT may not use (60 atoms): 22 s on 4 vCPUs (Intel Xeon).", "r²SCAN+rVV10 single point, 3 runs (60 atoms): from 7 s (12 k-points) to 11 s (16 k-points, spin-polarised) on 16 vCPUs (AMD EPYC), summing to 28 s.", "r²SCAN+rVV10 relaxation, 4 runs (60 atoms): from 14 s (12 k-points, 4 steps) to 30 s (60 k-points, 2 steps) on 16 vCPUs, summing to 88 s.", "r²SCAN+rVV10 single point with band energies, 3 runs (60 atoms, 18 k-points): from 19 s (bands at 56 k-points) to 29 s (bands at 37 k-points) on 16 vCPUs, summing to 68 s.", "r²SCAN+rVV10+SOC single point with band energies, 2 runs (60 atoms, 12 k-points): 22 s (bands at 14 k-points) and 23 s (with a search for the band edges over many further k-points) on 16 vCPUs.", "Together these used 63 vCPU-minutes."]}}